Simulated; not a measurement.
{"material": "P6₃/mmc Ti₃Al(0001) on P4/mmm BaNb₄O₆(001)", "family": "joints between two conductors", "design": {"substrate": "BaNb4O6", "film": "Ti3Al", "fit": 1}, "method": "One abrupt interface between two stoichiometric slabs in vacuum, at 0 K, with the film strained to the substrate. Indices are on the axes of each space group's standard setting. Each crystal was relaxed beforehand in r²SCAN+rVV10 in VASP. The learned potential PET-MAD ranked its faces and endings, and with D3 chose the arrangement, and but for magnetic metals and some other magnets set the film's thinning and inner displacements and each slab's far face, which DFT holds as they are. r²SCAN+rVV10 in our DFT code (PAW, 480 eV, dipole correction) relaxed up to 6 Å on each side of the interface, and the same atoms of each slab alone, for up to three pairs of endings. The values are those of the pair with the highest work of separation less the cost of its two cuts, which is the potential's less what the bare slabs gain in DFT.", "check_against_measurements": {"summary": "The works were compared with published values for 30 pairs. The 6 pairs of solid elements, whose values rest on estimated surface energies, were 0.27 J/m² off (root mean square), but the 24 of a metal on a carbide, nitride or boride, mostly measured as liquid drops and then raised by 28% (the median by which the solid metals' calculated surface energies exceed their liquids' measured surface tensions), were 1.3 J/m² too high on average, and their differences hardly beat predicting none (1.15 against 1.26 J/m²). The work functions of 41 faces, nearly all of elements, were 0.31 eV off, and 0.11 eV too low on average. Works between other compounds, and the distance, are unchecked. About a fifth of the library was added after this comparison: most of its magnets, ordered alloys and semimetals, every crystal of over 24 atoms, and those with Pr, Nd or a noble gas.", "properties": {"work of separation": {"bar": "missed, with an error in a change of 1.18 J/m², against a bar of 0.45 and 1.44 for predicting no change", "least_change_taken_as_resolved": "1.45 J/m²"}, "contact potential": {"bar": "missed, with an error in a change of 0.41 eV, against a bar of 0.30 and 0.82 for predicting no change", "least_change_taken_as_resolved": "0.45 eV"}}}, "warnings": ["Nothing tests how far the two crystals would react in time, or whether this interface could be grown. Other faces, endings or oxygen contents can give very different values."], "substrate": {"formula": "BaNb4O6", "space_group": "P4/mmm", "lattice_lengths_A": [4.181, 4.181, 8.195], "face": "(001)", "cells_in_the_ending": 1, "outer_planes_before_relaxing": "NbO₂, Nb₂O at 2.1 Å", "on_the_relaxed_bare_face": "each element's outermost atom lies at a depth of 0.0 Å for O, 0.1 Å for Nb and 6.2 Å for Ba", "bare_work_function_eV": 3.14}, "film": {"formula": "Ti3Al", "space_group": "P6_3/mmc", "lattice_lengths_A": [5.74, 5.74, 4.624], "face": "(0001)", "cells_in_the_ending": 1, "outer_planes_before_relaxing": "Ti₃Al, Ti₃Al at 2.3 Å", "on_the_relaxed_bare_face": "each element's outermost atom lies at a depth of 0.0 Å for Al and 0.1 Å for Ti", "note": "The lattice lengths are the unstrained crystal's, and the bare levels the strained film's.", "bare_work_function_eV": 4.34}, "fit": "3 cells of Ti₃Al(0001) on 5 of BaNb₄O₆(001), with [11-20] along [110], in 87.4 Å² and 170 atoms; the film is strained by +3.0% and −0.9% in the plane and −0.5% along its normal", "values": {"work_of_separation_J_per_m2": 2.41, "shortest_distance_across_A": 2.04, "contact_potential_eV": 1.2}, "standard_errors": {}, "definitions": {"work_of_separation_J_per_m2": "The energy to part the interface into two relaxed slabs, with the film still strained.", "shortest_distance_across_A": "The shortest distance between an atom of the substrate and one of the film.", "contact_potential_eV": "The film's work function less the substrate's, on the bare faces that join."}, "search": ["the learned potential PET-MAD, with D3's dispersion, relaxed 32 placings of 2 pairs of endings, and has a work of separation of 2.55 J/m² for this one", "BaNb₄O₆ ends, before relaxing and in one cell of its face, in NbO₂, Nb₂O at 2.1 Å", "Ti₃Al ends, before relaxing and in one cell of its face, in Ti₃Al, Ti₃Al at 2.3 Å"], "other_endings": ["in the same DFT with BaNb₄O₆ ending in BaO, NbO₂ at 2.0 Å, which ranks 1.26 J/m² behind: contact potential +3.21 eV and work of separation 1.15 J/m², with a bare work function of 1.13 eV for BaNb₄O₆ and Ti–O nearest across (its joined cell's furthest atom, of Ti, moved 0.81 Å)"], "bonding": "shortest distance across 2.04 Å (Ti–O, the film's atom first); contacts within 1.17 times their covalent radii and 0.7 Å of both atoms' shortest: Ti–O 9.2 per nm² at 2.04–2.12 Å, Ti–Nb 4.6 per nm² at 2.54–2.81 Å, Al–Nb 2.3 per nm² at 2.67–2.69 Å", "structure": {"cell_A": [[4.181, 4.181, 0.0], [-12.543, 8.362, 0.0], [0.0, 0.0, 40.32]], "symbols": "Ba O O O Nb Nb Nb O Nb O O Ba O O O Nb Nb Nb O Nb O O Ba O O O Nb Nb Nb O Nb O O Ba O O O Nb Nb Nb O Nb O O Ba O O O Nb Nb Nb O Nb O O Ba O O O Nb Nb Nb O Nb O O Ba O O O Nb Nb Nb O Nb O O Ba O O O Nb Nb Nb O Nb O O Ba O O O Nb Nb Nb O Nb O O Ba O O O Nb Nb Nb O Nb O O Ti Ti Ti Al Ti Ti Ti Al Ti Ti Ti Al Ti Ti Ti Al Ti Ti Ti Al Ti Ti Ti Al Ti Ti Ti Al Ti Ti Ti Al Ti Ti Ti Al Ti Ti Ti Al Ti Ti Ti Al Ti Ti Ti Al Ti Ti Ti Al Ti Ti Ti Al Ti Ti Ti Al", "substrate_atoms": 110, "positions_from_the_learned_potential_A": [[-8.36, 8.36, 7.34], [-6.28, 10.45, 7.24], [-8.36, 10.45, 9.18], [-6.27, 8.36, 9.18], [-6.27, 10.45, 9.28], [-8.36, 10.45, 11.31], [-6.27, 8.36, 11.31], [-8.36, 8.36, 11.29], [-6.27, 10.45, 13.33], [-8.36, 10.45, 13.42], [-6.27, 8.36, 13.42], [-8.36, 8.36, 15.41], [-6.27, 10.45, 15.41], [-8.36, 10.45, 17.38], [-6.27, 8.35, 17.43], [-6.26, 10.44, 17.5], [-8.35, 10.46, 19.47], [-6.27, 8.4, 19.54], [-8.35, 8.36, 19.5], [-6.3, 10.5, 21.45], [-8.36, 10.7, 21.6], [-6.48, 8.41, 21.68], [-4.18, 4.18, 7.34], [-2.1, 6.27, 7.24], [-4.18, 6.27, 9.18], [-2.09, 4.18, 9.18], [-2.09, 6.27, 9.28], [-4.18, 6.27, 11.31], [-2.09, 4.18, 11.31], [-4.18, 4.18, 11.29], [-2.09, 6.27, 13.33], [-4.18, 6.27, 13.42], [-2.09, 4.18, 13.42], [-4.18, 4.18, 15.41], [-2.09, 6.27, 15.41], [-4.19, 6.28, 17.42], [-2.09, 4.18, 17.37], [-2.1, 6.29, 17.49], [-4.13, 6.27, 19.53], [-2.08, 4.2, 19.46], [-4.18, 4.19, 19.48], [-2.02, 6.24, 21.42], [-4.13, 6.06, 21.65], [-1.84, 4.19, 21.59], [-4.18, 8.36, 7.34], [-6.28, 6.27, 7.24], [-8.36, 6.27, 9.18], [-2.09, 8.36, 9.18], [-6.27, 6.27, 9.28], [-8.36, 6.27, 11.31], [-6.27, 4.18, 11.31], [-4.18, 8.36, 11.29], [-6.27, 6.27, 13.33], [-8.36, 6.27, 13.42], [-6.27, 4.18, 13.42], [-4.18, 8.36, 15.41], [-6.27, 6.27, 15.41], [-8.35, 6.26, 17.42], [-6.29, 4.19, 17.4], [-6.27, 6.28, 17.5], [-8.41, 6.26, 19.52], [-2.09, 8.31, 19.51], [-4.19, 8.36, 19.65], [-6.29, 6.25, 21.98], [-8.41, 6.33, 21.69], [-2.04, 8.31, 21.66], [-12.54, 8.36, 7.34], [2.09, 2.09, 7.24], [-0.0, 2.09, 9.18], [-10.45, 8.36, 9.18], [2.09, 2.09, 9.28], [-0.0, 2.09, 11.31], [-10.45, 8.36, 11.31], [-8.36, 12.54, 11.29], [2.09, 2.09, 13.33], [-0.0, 2.09, 13.42], [-10.45, 8.36, 13.42], [0.0, 0.0, 15.41], [2.09, 2.09, 15.41], [-0.0, 2.08, 17.4], [-10.45, 8.36, 17.34], [2.09, 2.09, 17.47], [-0.0, 2.08, 19.5], [-10.44, 8.37, 19.44], [4.18, 4.18, 19.46], [-10.45, 10.43, 21.56], [-0.01, 1.94, 21.64], [-10.43, 8.37, 21.51], [0.0, 4.18, 7.34], [-2.1, 2.09, 7.24], [-0.0, 6.27, 9.18], [2.09, 4.18, 9.18], [-2.09, 2.09, 9.28], [-0.0, 6.27, 11.31], [2.09, 4.18, 11.31], [-0.0, 4.18, 11.29], [-2.09, 2.09, 13.33], [0.0, 6.27, 13.42], [2.09, 4.18, 13.42], [-0.0, 4.18, 15.41], [-2.09, 2.09, 15.41], [-0.0, 6.28, 17.33], [2.09, 4.18, 17.4], [-2.09, 2.09, 17.46], [0.0, 6.28, 19.42], [2.08, 4.16, 19.5], [0.0, 4.18, 19.45], [-2.11, 2.1, 21.58], [0.02, 6.31, 21.49], [1.94, 4.17, 21.64], [-9.16, 6.87, 32.98], [-6.54, 6.19, 32.98], [-7.22, 8.81, 32.98], [-4.41, 8.24, 33.08], [-2.84, 8.71, 30.77], [-5.6, 9.44, 30.78], [-4.87, 6.68, 30.77], [-7.66, 7.32, 30.71], [-9.22, 6.86, 28.45], [-6.48, 6.14, 28.44], [-7.2, 8.88, 28.45], [-4.41, 8.25, 28.45], [-2.82, 8.65, 26.29], [-5.57, 9.41, 26.15], [-4.74, 6.69, 26.3], [-7.73, 7.39, 26.23], [-8.91, 6.69, 23.69], [-6.3, 6.17, 24.41], [-6.93, 8.8, 23.66], [-4.32, 8.23, 24.08], [-3.59, 5.48, 32.98], [-0.97, 4.8, 32.98], [-1.65, 7.41, 32.98], [-3.01, 2.66, 33.08], [-1.45, 3.13, 30.77], [-4.2, 3.86, 30.78], [0.71, 5.28, 30.77], [-2.08, 5.92, 30.71], [-3.64, 5.46, 28.45], [-0.91, 4.74, 28.44], [-1.63, 7.49, 28.45], [-3.02, 2.67, 28.45], [-1.43, 3.11, 26.16], [-4.19, 3.92, 26.12], [0.68, 5.24, 26.17], [-2.04, 5.91, 26.03], [-3.75, 5.63, 23.62], [-1.13, 4.56, 23.55], [-1.7, 7.79, 23.67], [-3.07, 2.6, 24.08], [1.99, 4.08, 32.98], [-7.93, 11.76, 32.98], [-0.25, 1.84, 32.98], [-9.98, 9.63, 33.08], [-8.42, 10.1, 30.77], [1.37, 2.47, 30.78], [-10.44, 8.07, 30.77], [3.49, 4.53, 30.71], [1.93, 4.07, 28.45], [-7.88, 11.71, 28.44], [-0.23, 1.91, 28.45], [-9.99, 9.64, 28.45], [-8.42, 10.11, 26.14], [1.38, 2.45, 26.21], [-10.53, 8.0, 26.13], [3.48, 4.51, 26.03], [1.88, 4.05, 23.68], [-7.97, 11.47, 23.54], [-0.17, 1.92, 23.69], [-9.99, 9.54, 24.09]], "relaxed_positions_A": [[-8.36, 8.36, 7.34], [-6.28, 10.45, 7.24], [-8.36, 10.45, 9.18], [-6.27, 8.36, 9.18], [-6.27, 10.45, 9.28], [-8.36, 10.45, 11.31], [-6.27, 8.36, 11.31], [-8.36, 8.36, 11.29], [-6.27, 10.45, 13.33], [-8.36, 10.45, 13.42], [-6.27, 8.36, 13.42], [-8.36, 8.36, 15.41], [-6.27, 10.45, 15.41], [-8.36, 10.46, 17.39], [-6.27, 8.36, 17.43], [-6.27, 10.45, 17.5], [-8.37, 10.45, 19.48], [-6.27, 8.38, 19.53], [-8.36, 8.36, 19.53], [-6.27, 10.47, 21.47], [-8.35, 10.66, 21.59], [-6.43, 8.39, 21.68], [-4.18, 4.18, 7.34], [-2.1, 6.27, 7.24], [-4.18, 6.27, 9.18], [-2.09, 4.18, 9.18], [-2.09, 6.27, 9.28], [-4.18, 6.27, 11.31], [-2.09, 4.18, 11.31], [-4.18, 4.18, 11.29], [-2.09, 6.27, 13.33], [-4.18, 6.27, 13.42], [-2.09, 4.18, 13.42], [-4.18, 4.18, 15.41], [-2.09, 6.27, 15.41], [-4.19, 6.28, 17.42], [-2.08, 4.18, 17.39], [-2.1, 6.28, 17.49], [-4.17, 6.28, 19.52], [-2.09, 4.19, 19.47], [-4.18, 4.19, 19.52], [-2.06, 6.26, 21.45], [-4.16, 6.12, 21.65], [-1.87, 4.19, 21.58], [-4.18, 8.36, 7.34], [-6.28, 6.27, 7.24], [-8.36, 6.27, 9.18], [-2.09, 8.36, 9.18], [-6.27, 6.27, 9.28], [-8.36, 6.27, 11.31], [-6.27, 4.18, 11.31], [-4.18, 8.36, 11.29], [-6.27, 6.27, 13.33], [-8.36, 6.27, 13.42], [-6.27, 4.18, 13.42], [-4.18, 8.36, 15.41], [-6.27, 6.27, 15.41], [-8.36, 6.26, 17.42], [-6.29, 4.19, 17.41], [-6.27, 6.27, 17.51], [-8.38, 6.26, 19.52], [-2.1, 8.35, 19.51], [-4.19, 8.36, 19.61], [-6.29, 6.27, 21.92], [-8.39, 6.35, 21.69], [-2.04, 8.34, 21.65], [-12.54, 8.36, 7.34], [2.09, 2.09, 7.24], [-0.0, 2.09, 9.18], [-10.45, 8.36, 9.18], [2.09, 2.09, 9.28], [-0.0, 2.09, 11.31], [-10.45, 8.36, 11.31], [-8.36, 12.54, 11.29], [2.09, 2.09, 13.33], [0.0, 2.09, 13.42], [-10.45, 8.36, 13.42], [0.0, 0.0, 15.41], [2.09, 2.09, 15.41], [-0.0, 2.08, 17.42], [-10.45, 8.36, 17.35], [2.08, 2.09, 17.49], [-0.02, 2.07, 19.53], [-10.44, 8.37, 19.45], [4.17, 4.18, 19.49], [-10.44, 10.42, 21.62], [-0.01, 1.99, 21.65], [-10.49, 8.35, 21.5], [0.0, 4.18, 7.34], [-2.1, 2.09, 7.24], [-0.0, 6.27, 9.18], [2.09, 4.18, 9.18], [-2.09, 2.09, 9.28], [-0.0, 6.27, 11.31], [2.09, 4.18, 11.31], [-0.0, 4.18, 11.29], [-2.09, 2.09, 13.33], [0.0, 6.27, 13.42], [2.09, 4.18, 13.42], [0.0, 4.18, 15.41], [-2.09, 2.09, 15.41], [0.0, 6.28, 17.35], [2.08, 4.18, 17.41], [-2.09, 2.08, 17.49], [0.01, 6.28, 19.44], [2.07, 4.17, 19.52], [0.0, 4.17, 19.49], [-2.12, 2.09, 21.61], [-0.01, 6.29, 21.5], [1.98, 4.16, 21.66], [-9.13, 6.9, 33.0], [-6.51, 6.22, 33.0], [-7.19, 8.84, 33.0], [-4.37, 8.26, 33.1], [-2.81, 8.73, 30.79], [-5.56, 9.47, 30.8], [-4.84, 6.71, 30.79], [-7.62, 7.34, 30.73], [-9.18, 6.89, 28.47], [-6.45, 6.17, 28.46], [-7.17, 8.91, 28.47], [-4.38, 8.28, 28.47], [-2.79, 8.68, 26.32], [-5.55, 9.45, 26.21], [-4.7, 6.73, 26.33], [-7.71, 7.43, 26.24], [-8.85, 6.69, 23.7], [-6.26, 6.18, 24.46], [-6.87, 8.8, 23.68], [-4.29, 8.25, 24.16], [-3.55, 5.5, 33.0], [-0.93, 4.82, 33.0], [-1.62, 7.44, 33.0], [-2.98, 2.69, 33.1], [-1.42, 3.16, 30.79], [-4.17, 3.89, 30.8], [0.74, 5.31, 30.79], [-2.05, 5.95, 30.73], [-3.61, 5.49, 28.47], [-0.88, 4.77, 28.46], [-1.6, 7.52, 28.47], [-2.99, 2.7, 28.47], [-1.4, 3.16, 26.17], [-4.17, 3.96, 26.11], [0.71, 5.25, 26.18], [-2.0, 5.94, 26.05], [-3.74, 5.69, 23.63], [-1.15, 4.54, 23.51], [-1.7, 7.83, 23.63], [-3.04, 2.6, 24.09], [2.02, 4.11, 33.0], [-7.9, 11.79, 33.0], [-0.22, 1.87, 33.0], [-9.95, 9.66, 33.1], [-8.38, 10.13, 30.79], [1.41, 2.5, 30.8], [-10.41, 8.1, 30.79], [3.53, 4.56, 30.73], [1.96, 4.1, 28.47], [-7.84, 11.74, 28.46], [-0.2, 1.94, 28.47], [-9.95, 9.67, 28.47], [-8.4, 10.14, 26.15], [1.39, 2.48, 26.24], [-10.5, 8.02, 26.15], [3.5, 4.53, 26.07], [1.92, 4.07, 23.7], [-7.94, 11.48, 23.49], [-0.15, 1.94, 23.69], [-9.97, 9.56, 24.1]], "largest_force_eV_per_A": 0.07}, "run_times": ["structure search with the learned potential PET-MAD and D3 (170 atoms): 311 s on 16 vCPUs (AMD EPYC).", "r²SCAN+rVV10 relaxation of a slab in our DFT code, 5 runs (60 to 170 atoms): 93 to 1,859 s each on 16 vCPUs (AMD EPYC, Intel Xeon).", "r²SCAN+rVV10 single point of a slab in our DFT code, 5 runs (60 to 170 atoms): 35 to 338 s each on 16 vCPUs (AMD EPYC, Intel Xeon)."]}